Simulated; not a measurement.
{"formula": "KNa2YCl6", "space_group": "R3", "property": "band gap", "method": {"name": "HSE06, without phonons or spin–orbit coupling, but for the values that name the coupling", "program": "dft"}, "notes": ["HSE06's band edges were sought on its k-mesh, at points where the ground state's bands lie at or near their edges, and where its own levels pointed to a narrower gap. So a place that symmetry doesn't fix is usually taken from those bands, and is only rough.", "Coordinates of k are in the reciprocal axes of the conventional cell."], "values": {"band_gap_eV": 6.84, "gap_type": "direct", "valence_top_at": "near k = (0.4, −0.38, 0.25)", "conduction_bottom_at": "near k = (0.4, −0.38, 0.25)", "least_direct_gap_eV": 6.84, "band_gap_with_spin_orbit_eV": 6.81}, "structure": {"cell": {"a": 7.047, "c": 19.111}, "sites": [["K", "3a", 0, 0, 0], ["Na", "3a", 0, 0, 0.1998], ["Na", "3a", 0, 0, 0.7129], ["Y", "3a", 0, 0, 0.5174], ["Cl", "9b", 0.0164, 0.3374, 0.1138], ["Cl", "9b", 0.0722, 0.7139, 0.2735]], "relaxed_in": "r²SCAN+rVV10", "starting_structure": "a calculated one from the Alexandria database"}, "ground_state": {"method": "r²SCAN+rVV10", "program": "dft", "energy_above_hull_meV_per_atom": 27, "band_gap_eV": 5.88, "magnetic_order": "none"}, "notes_on_the_results": {"notes": ["The valence bands are as high at the zone-boundary point k = (0, 0.5, 1), to within 0.01 eV.", "The gap with spin–orbit coupling is HSE06's, less the 0.03 eV that the coupling takes from the gap in r²SCAN on this structure."], "on_the_method": {"known_error": "In our tests on 19 halides to which it gave over 6 eV, HSE06 was 2 eV narrower than the measured gap on average."}}, "run_times": {"this_property": ["HSE06 single point with band energies (10 atoms, 25 k-points, bands at 6 k-points): 22 s on 16 vCPUs (Intel Xeon).", "r²SCAN single point, 2 runs (10 atoms): 9 s (50 k-points) and 17 s (162 k-points) on 4 vCPUs (Intel Xeon).", "r²SCAN single point with band energies, 3 runs (10 atoms, 50 k-points): from 13 s (bands at 30 k-points) to 17 s (bands at 42 k-points) on 4 vCPUs (Intel Xeon), summing to 45 s.", "r²SCAN+SOC single point with band energies (10 atoms, 50 k-points, with a search for the band edges over many further k-points): 45 s on 16 vCPUs (Intel Xeon).", "Together these used 23 vCPU-minutes.", "Of these, the runs added for a study of the band edges with spin–orbit coupling (methods run: r²SCAN, r²SCAN+SOC) used 17 vCPU-minutes.", "A calculation may also rest on runs that weren't added for it."]}}